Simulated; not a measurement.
{"formula": "GeP2S6", "space_group": "R3", "property": "band gap under pressure", "method": {"name": "r²SCAN+rVV10, from cells of slightly less and more volume with the shape and atoms relaxed, at 0 K", "program": "dft", "known_error": "In our tests of r²SCAN on nine mostly stiff crystals without moments, the gap's dE/d ln V was on average 1.0 eV from the measured one and its dE/dP 7 meV per GPa, though a soft crystal's error per GPa can be many times that."}, "notes": ["Its molecules, chains or layers are only weakly bound to one another, so the modulus, and any slope per GPa, is rough.", "The remaining notes are on the crystal's structure and ground state.", "The gap in r²SCAN+rVV10 is typically 20 to 30% too narrow, by our tests."], "caution": "Some of these results are doubtful; see the notes after them.", "values": {"gap_slope_with_pressure_meV_per_GPa": 27.9, "gap_slope_with_log_volume_eV": -0.66, "least_direct_gap_slope_with_log_volume_eV": 0.02, "hydrostatic_bulk_modulus_GPa": 23.6}, "structure": {"cell": {"a": 5.881, "c": 19.144}, "sites": [["Ge", "3a", 0, 0, 0], ["P", "3a", 0, 0, 0.2755], ["P", "3a", 0, 0, 0.39], ["S", "9b", 0.0113, 0.3548, 0.7497], ["S", "9b", 0.0129, 0.6565, 0.5833]], "relaxed_in": "r²SCAN+rVV10", "starting_structure": "a calculated one from the Alexandria database"}, "ground_state": {"method": "r²SCAN+rVV10", "program": "dft", "energy_above_hull_meV_per_atom": 14, "band_gap_eV": 1.17, "magnetic_order": "none"}, "notes_on_the_results": {"notes": ["With 2% less and more volume (steps of 0.02 in ln V), and the shape and atoms relaxed, the pressure changes by +0.51 and −0.43 GPa, which is a bulk modulus of 23.6 GPa. Each 1% of volume changes a by 0.18% and c by 0.65%.", "The r²SCAN+rVV10 gap changes by +14 meV when squeezed and by −12 meV when stretched, so dE/d ln V is −0.66 eV and dE/dP is 27.9 meV per GPa.", "The least direct gap changes by −1 meV when squeezed and by 0 meV when stretched, so its dE/d ln V is 0.02 eV and its dE/dP is −0.8 meV per GPa.", "A slope of under 1 eV in the volume is within the method's error, so even its sign is unsure."]}, "run_times": {"this_property": ["r²SCAN+rVV10 relaxation in a fixed cell, 5 runs (9 atoms, 200 k-points): from 7 s (3 steps) to 13 s (6 steps) on 16 vCPUs (AMD EPYC), summing to 50 s.", "r²SCAN+rVV10 single point with band energies, 3 runs (9 atoms, 4×4×4 k-mesh): from 10 s (bands at 36 k-points) to 10 s (bands at 37 k-points) on 4 vCPUs (AMD EPYC), summing to 30 s.", "Together these used 15 vCPU-minutes."]}}